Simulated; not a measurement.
{"formula": "TiNF", "space_group": "Pmmn", "property": "relaxed structure and formation energy", "method": {"name": "r²SCAN+rVV10", "program": "dft", "known_error": "On layered crystals in our tests, it missed measured formation enthalpies by 0.08 eV per atom and volumes by 1.9% on average; but in 131 F-rich crystals, r²SCAN+rVV10, mostly without a U, made every volume smaller than the measured one, by 6% on average. Its competing phases and elements may have used any of our builds. Put on one zero, their energies agreed within 0.13 meV per atom in nine of ten, but about one magnetic run in fifty ended in another state."}, "notes": ["The hull is built from a list of measured and predicted phases of these elements, in the same method. Most of those were relaxed by a learned potential and then loosely by DFT, which in a few left the potential's cell as it was.", "In our tests the cohesive energies of 22 transition metals missed by 0.4 eV per atom on average, and a compound carries its elements' errors in proportion."], "caution": "Some of these results are doubtful; see the notes after them.", "structure": {"origin_choice": 2, "cell": {"a": 3.049, "b": 3.927, "c": 5.692}, "sites": [["Ti", "2a", 0.25, 0.25, 0.1435], ["N", "2b", 0.25, 0.75, 0.082], ["F", "2b", 0.25, 0.75, 0.6233]], "relaxed_in": "r²SCAN+rVV10", "before_relaxation": {"source": "a calculated one from the Materials Project", "space_group": "Pmmn", "origin_choice": 2, "cell": {"a": 3.062, "b": 3.964, "c": 7.871}, "sites": [["Ti", "2a", 0.25, 0.25, 0.1041], ["N", "2b", 0.25, 0.75, 0.0607], ["F", "2b", 0.25, 0.75, 0.7246]]}}, "values": {"formation_energy_eV_per_atom": -2.518, "energy_above_hull_meV_per_atom": 60, "cohesive_energy_eV_per_atom": 6.05, "band_gap_eV": 0.93, "gap_is_direct": true, "least_direct_gap_eV": 0.93, "density_g_per_cm3": 3.94, "volume_Å3_per_atom": 11.36, "magnetic_order": "none", "dimensions_of_bonding": 2, "is_polar": false, "nearest_neighbours_Å": {"Ti–N": 1.99, "Ti–F": 2.02}, "neighbours": {"Ti": "4 N at 1.99 Å and 2 F at 2.02 Å [TiN₄F₂ octahedron, angles 81 to 100°]", "N": "4 Ti at 1.99 Å", "F": "2 Ti at 2.02 Å (98° apart)"}, "shortest_distances_of_other_pairs_Å": {"Ti–Ti": 2.97}, "lowest_mixture_of_other_formulas": [{"formula": "Ti2N2F", "space_group": "I4/mmm", "share_of_atoms": 0.714, "formation_energy_eV_per_atom": -2.386, "structure_is_from": "Alexandria"}, {"formula": "TiF4", "space_group": "P-42_1m", "share_of_atoms": 0.238, "formation_energy_eV_per_atom": -3.656, "structure_is_from": "our own calculations"}, {"formula": "N2", "space_group": "P4_2/mnm", "share_of_atoms": 0.048, "formation_energy_eV_per_atom": -0.047, "structure_is_from": "the Materials Project"}], "energy_above_that_mixture_meV_per_atom": 60}, "notes_on_the_results": {"notes": ["DFT reaches this structure both by itself and after a learned potential has taken the relaxation's first steps. No distortion of lower symmetry was looked for, except any that an order of spins or orbitals brings, so the crystal may be unstable against one.", "The crystal's relaxation moved far from the starting structure.", "Through its 4 N and 2 F, Ti shares edges with 6 Ti, and corners with 2 Ti (Ti–N–Ti 160°).", "The strongest bonds, judged by their lengths, form layers, and the shortest contact between those is F–F at 2.85 Å.", "The formation energy is relative to ω-Ti (lower in r²SCAN+rVV10 than its usual form), N₂ molecules and F₂ molecules.", "Another structure of this formula, one built by analogy with a form of ZrNF, in space group P4/nmm, lies 22 meV per atom below the crystal. That structure has a formation energy of −2.539 eV per atom and 11.4 Å³ per atom, and is listed with 12 atoms in its primitive cell. On its own mesh of k-points, that structure's gap is 0.8 eV in r²SCAN+rVV10 (a full calculation, which looks between those k-points, may find it up to 1 eV narrower, or closed).", "No lower state came from starting with parallel or opposed spins.", "The band gap is direct, at Γ. The valence bands are as high at the zone-boundary point k = (0, 0, 0.5), to within 0.01 eV. Here k is in the reciprocal axes of the conventional cell.", "At its size, the gap in r²SCAN+rVV10 is typically 20 to 40% too narrow, by our tests, and can be under half the real one."]}, "run_times": {"relaxation_and_ground_state": ["r²SCAN+rVV10 single point, 6 runs (6 atoms): from 4 s (576 k-points) to 10 s (180 k-points, spin-polarised, light settings) on 4 vCPUs, summing to 42 s.", "r²SCAN+rVV10 relaxation, 4 runs (6 atoms): from 5 s (120 k-points, 3 steps) to 11 s (540 k-points, 3 steps) on 4 vCPUs, summing to 36 s.", "r²SCAN+rVV10 single point with band energies, 2 runs (6 atoms, 320 k-points): 11 s (bands at 9 k-points) and 16 s (bands at 294 k-points) on 4 vCPUs (Intel Xeon).", "Together these used 7.0 vCPU-minutes."]}}